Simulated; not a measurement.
{"material": "amorphous SiO₂/largely crystalline HfO₂ with an oxide layer of 75% Sn and 25% Nd", "family": "dipole layers between amorphous silica and largely crystalline hafnia", "design": {"dopant": "Sn", "codopant": "Nd", "share": 25}, "added_cations_1e14_per_cm2": {"Nd": 1.81, "Sn": 5.44}, "method": "Learned potentials made this structure. NEP89 quenched the two films, and PET-MAD relaxed them, and then, with every mass set to 25 u, melted the middle of the stack at 5000 K, held it at 3200 K for 4.5 ps, cooled it to 1400 K in 9 ps and then to 100 K, and relaxed it. r²SCAN in our DFT code at 500 eV (PAW, Γ point, dipole correction) then relaxed it for up to 12 steps, towards 0.12 eV/Å. Atoms tagged 0 stayed where the potentials put them, and those tagged 2 moved as one body. The undoped stacks' and crystalline oxides' values were calculated beforehand in our DFT code, with the same PAW files. A threshold shift is the vacuum step of a blank, which is the same stack with a layer of HfO₂, less this stack's. The learned potential is poor for open 4f shells, so it melted La in place of Nd, and only the DFT relaxation tells the two apart. There Nd is trivalent, with its 4f electrons held in the core, so their levels are left out of the gap.", "check_against_measurements": "This method missed its check: for six elements, differences between mean shifts were 0.32 V off, where 0.25 was allowed and predicting no change gives 0.44. That supports a large change's direction, and not its size. The other quantities are unchecked. No measured shift was compared for Nd. No measured shift was compared for Sn.", "limits": "There is no silicon channel, gate metal or fixed charge, and the layer was put at the interface by hand. The potentials have no explicit long-range electrostatics. PET-MAD's energies favour large dipoles more than r²SCAN's do, so it probably exaggerates differences between layers. The slab's free faces can set its gap. The melt's height is fixed by an assumed volume for each oxide, which the added thickness mostly repeats.", "note": "This is one small glass. Its step scatters from glass to glass by 0.6 to 1.2 V, depending on the layer, so only the mean of many is a prediction. A state's shares are as our DFT code divides it among the atoms, and another division would give other shares.", "caution": "Some of these results are doubtful; see the notes after them.", "zero_of_the_shifts": "The blank only adds HfO₂ to HfO₂, which should shift nothing, yet its vacuum step lies 0.26 ± 0.05 V from that of the stack with no layer, for an unknown cause. So the zero of these shifts is unsure by about that much, and those from the blank were mostly more negative than the measured ones. This layer's mean shift is negative from the blank and positive from the stack with no layer, so the calculation doesn't show which way it moves a threshold.", "threshold_shift_of_all_cells_V": {"mean": -0.174, "standard_error": 0.07, "cells": 122, "mean_from_the_stack_with_no_layer": 0.072}, "r2SCAN": {"vacuum_step_hafnia_less_silica_eV": -2.083, "slab_gap_eV": 2.65, "highest_filled_state_shares": {"O": 0.95, "Si": 0.03, "Hf": 0.0, "Nd": 0.02, "Sn": 0.0}, "lowest_empty_state_shares": {"O": 0.58, "Si": 0.02, "Hf": 0.05, "Nd": 0.01, "Sn": 0.34}, "threshold_shift_V": 1.107, "largest_force_left_eV_per_angstrom": 0.06, "dopants": {"Nd": {"effective_coordination_number": 5.23, "oxygen_bond_angstrom": 2.407, "share_of_its_oxygens_on_Si": 0.42, "share_of_its_oxygens_on_Hf": 0.58}, "Sn": {"effective_coordination_number": 4.75, "oxygen_bond_angstrom": 2.02, "share_of_its_oxygens_on_Si": 0.42, "share_of_its_oxygens_on_Hf": 0.54}}, "Si_O_Si_bridges": 41, "oxygens_on_one_Si": 14, "O_O_bonds": 0}, "structure_from_the_learned_potentials": {"cell_angstrom": [10.5, 10.5, 30.0], "elements": "O O O O O O Si O Si Si Si O O O O O Si Si Si O O O O O O Si Si Si O O O Si O O O O Si O O O O Si O O O O Si Si O O Si Si O O Si O O O O O Si Si Si Si O O O Si O O O Si O O Hf O O Hf O Hf O O O Hf O Hf O O O O Hf O Hf Hf Hf Hf O O O O O O Hf O O O Hf O Hf O O O O Hf O O Hf Hf O O O Hf O O Hf O Hf O O O Hf Hf O O O Hf Hf O O O O Hf O O O O O O Nd O Sn Sn O Sn Nd O O O Sn O Sn O Sn O O O O", "tags": "10111001101101000101001001100010000101111001000010001111001111100101010121112212222122111221211121121122211112112222121221122112211122122111222111111111111111111111111", "positions_angstrom": [[8.335, 2.644, 10.185], [5.072, 6.774, 6.738], [3.598, 5.668, 11.388], [0.057, 3.407, 11.84], [2.019, 9.289, 12.516], [7.881, 7.636, 6.401], [1.552, 8.604, 6.744], [5.175, 7.767, 10.683], [2.91, 5.23, 9.916], [4.148, 9.952, 6.576], [7.365, 9.746, 11.564], [1.539, 6.571, 12.943], [2.979, 3.093, 6.646], [3.126, 2.658, 12.614], [3.766, 5.393, 8.468], [9.77, 1.144, 8.833], [4.413, 2.364, 6.877], [5.336, 7.918, 12.308], [8.202, 1.289, 9.237], [5.276, 3.315, 11.302], [1.189, 4.68, 8.227], [5.832, 3.13, 6.569], [0.149, 0.674, 12.476], [2.469, 7.542, 7.608], [9.342, 5.638, 5.68], [1.164, 8.117, 13.33], [4.006, 0.804, 15.932], [9.357, 4.074, 6.127], [6.7, 7.83, 8.593], [0.802, 9.751, 7.607], [1.537, 6.17, 10.01], [0.252, 5.694, 9.088], [4.373, 0.968, 6.029], [9.897, 6.681, 8.088], [2.63, 5.498, 6.145], [6.815, 5.74, 10.21], [3.447, 0.871, 9.03], [9.184, 2.143, 14.127], [0.633, 9.85, 10.199], [8.341, 4.406, 12.178], [2.871, 3.622, 10.148], [7.42, 2.819, 6.849], [1.883, 1.278, 8.847], [6.243, 6.668, 12.802], [0.444, 3.66, 6.039], [4.423, 2.023, 8.465], [1.805, 4.212, 6.77], [0.62, 0.262, 8.846], [9.032, 5.249, 16.367], [3.784, 10.035, 8.169], [9.432, 7.019, 6.548], [6.34, 7.835, 7.015], [3.89, 1.364, 17.448], [9.642, 4.954, 9.94], [6.651, 7.335, 10.106], [1.259, 8.182, 14.943], [8.34, 2.939, 5.441], [7.462, 1.465, 7.782], [5.973, 9.426, 12.412], [3.747, 1.099, 10.618], [3.79, 2.676, 11.121], [9.264, 3.754, 10.958], [3.136, 6.258, 12.832], [3.541, 6.37, 7.193], [8.438, 3.956, 7.525], [7.453, 0.202, 10.195], [2.795, 9.296, 5.871], [9.424, 0.658, 13.576], [5.598, 9.187, 6.451], [7.745, 8.279, 10.93], [0.24, 7.899, 6.004], [0.635, 9.798, 11.799], [7.769, 3.061, 22.541], [6.342, 6.231, 18.488], [2.153, 6.519, 20.435], [8.986, 6.335, 18.795], [7.769, 10.062, 22.542], [3.931, 1.307, 23.038], [6.07, 3.04, 18.908], [1.265, 6.556, 24.133], [7.813, 1.309, 24.498], [10.297, 6.558, 22.74], [10.296, 3.058, 22.742], [7.618, 3.101, 20.384], [2.56, 4.807, 24.51], [1.266, 3.056, 24.134], [1.196, 1.23, 20.27], [2.815, 10.329, 15.513], [8.953, 1.424, 20.815], [7.812, 4.809, 24.496], [6.52, 3.056, 24.128], [1.099, 8.394, 20.257], [9.183, 4.807, 23.026], [2.136, 3.205, 20.545], [4.894, 4.754, 19.152], [7.681, 10.046, 20.323], [0.119, 1.307, 24.554], [3.657, 6.605, 19.021], [3.589, 8.26, 20.964], [5.373, 1.306, 24.559], [3.694, 10.012, 19.172], [6.135, 4.031, 13.831], [1.266, 10.056, 24.134], [0.119, 4.808, 24.556], [2.519, 6.56, 22.552], [8.802, 4.773, 20.938], [10.29, 4.782, 17.98], [1.014, 6.354, 18.52], [4.897, 1.324, 19.296], [10.295, 10.056, 22.743], [3.671, 1.326, 20.954], [6.472, 1.184, 20.595], [5.044, 10.057, 22.746], [6.52, 6.556, 24.127], [2.56, 1.31, 24.511], [5.372, 8.306, 24.559], [4.816, 8.326, 19.251], [9.183, 1.307, 23.026], [1.105, 4.869, 20.758], [2.518, 3.061, 22.551], [7.77, 6.561, 22.541], [7.632, 6.418, 20.413], [0.892, 8.763, 17.494], [2.56, 8.309, 24.508], [3.932, 8.306, 23.037], [8.937, 8.244, 20.762], [10.033, 8.194, 18.854], [5.373, 4.806, 24.559], [7.812, 8.308, 24.496], [9.002, 3.139, 18.724], [2.299, 10.028, 20.545], [2.596, 3.146, 17.21], [0.118, 8.306, 24.556], [5.044, 3.057, 22.746], [3.643, 4.825, 20.867], [6.52, 10.056, 24.128], [9.183, 8.307, 23.026], [3.833, 4.695, 17.186], [8.183, 8.425, 17.56], [6.326, 4.858, 20.633], [5.044, 6.556, 22.745], [3.931, 4.806, 23.038], [2.518, 10.063, 22.552], [9.323, 10.187, 19.004], [1.149, 4.439, 16.418], [3.926, 7.656, 13.102], [6.455, 8.261, 20.419], [1.08, 3.278, 18.687], [10.058, 4.081, 13.894], [3.541, 3.075, 19.098], [6.429, 4.859, 11.964], [7.675, 6.554, 16.958], [6.227, 10.122, 18.567], [0.91, 10.038, 15.996], [2.685, 6.798, 16.683], [3.364, 5.258, 14.106], [4.607, 8.278, 17.227], [3.594, 2.35, 15.345], [6.33, 9.218, 16.648], [5.491, 0.231, 15.634], [4.301, 3.508, 13.904], [8.208, 10.483, 12.728], [10.218, 1.512, 18.92], [0.777, 1.231, 17.163], [6.688, 7.574, 15.568], [10.296, 8.519, 12.497], [9.821, 10.235, 14.865]]}, "structure_after_r2SCAN": {"cell_angstrom": [10.5, 10.5, 30.0], "elements": "O O O O O O Si O Si Si Si O O O O O Si Si Si O O O O O O Si Si Si O O O Si O O O O Si O O O O Si O O O O Si Si O O Si Si O O Si O O O O O Si Si Si Si O O O Si O O O Si O O Hf O O Hf O Hf O O O Hf O Hf O O O O Hf O Hf Hf Hf Hf O O O O O O Hf O O O Hf O Hf O O O O Hf O O Hf Hf O O O Hf O O Hf O Hf O O O Hf Hf O O O Hf Hf O O O O Hf O O O O O O Nd O Sn Sn O Sn Nd O O O Sn O Sn O Sn O O O O", "tags": "10111001101101000101001001100010000101111001000010001111001111100101010121112212222122111221211121121122211112112222121221122112211122122111222111111111111111111111111", "positions_angstrom": [[8.287, 2.652, 10.16], [5.072, 6.774, 6.738], [3.607, 5.583, 11.365], [-0.028, 3.289, 11.84], [1.897, 9.171, 12.5], [7.881, 7.636, 6.401], [1.552, 8.604, 6.744], [5.078, 7.706, 10.589], [2.895, 5.207, 9.881], [4.148, 9.952, 6.576], [7.255, 9.713, 11.508], [1.468, 6.428, 12.76], [2.979, 3.093, 6.646], [2.985, 2.721, 12.558], [3.766, 5.393, 8.468], [9.77, 1.144, 8.833], [4.413, 2.364, 6.877], [5.218, 7.893, 12.21], [8.202, 1.289, 9.237], [5.212, 3.264, 11.39], [1.189, 4.68, 8.227], [5.832, 3.13, 6.569], [0.023, 0.555, 12.518], [2.469, 7.542, 7.608], [9.342, 5.638, 5.68], [1.029, 7.934, 13.182], [3.87, 0.528, 15.595], [9.357, 4.074, 6.127], [6.7, 7.83, 8.593], [0.802, 9.751, 7.607], [1.547, 6.175, 9.992], [0.252, 5.694, 9.088], [4.373, 0.968, 6.029], [9.897, 6.681, 8.088], [2.63, 5.498, 6.145], [6.758, 5.689, 10.181], [3.447, 0.871, 9.03], [9.04, 1.939, 14.235], [0.611, 9.849, 10.192], [8.281, 4.369, 12.172], [2.845, 3.598, 10.082], [7.42, 2.819, 6.849], [1.883, 1.278, 8.847], [6.163, 6.673, 12.703], [0.444, 3.66, 6.039], [4.423, 2.023, 8.465], [1.805, 4.212, 6.77], [0.62, 0.262, 8.846], [8.817, 4.935, 16.046], [3.784, 10.035, 8.169], [9.432, 7.019, 6.548], [6.34, 7.835, 7.015], [3.698, 0.995, 17.137], [9.66, 4.949, 9.965], [6.586, 7.284, 10.077], [1.104, 7.884, 14.807], [8.34, 2.939, 5.441], [7.462, 1.465, 7.782], [5.819, 9.415, 12.293], [3.724, 1.089, 10.621], [3.715, 2.667, 11.101], [9.228, 3.736, 10.949], [3.075, 6.19, 12.768], [3.541, 6.37, 7.193], [8.438, 3.956, 7.525], [7.444, 0.184, 10.169], [2.795, 9.296, 5.871], [9.281, 0.498, 13.596], [5.598, 9.187, 6.451], [7.646, 8.24, 10.918], [0.24, 7.899, 6.004], [0.536, 9.726, 11.779], [7.49, 2.693, 22.213], [6.101, 5.853, 18.15], [1.896, 6.163, 20.109], [8.755, 5.97, 18.478], [7.489, 9.694, 22.214], [3.651, 0.939, 22.71], [5.81, 2.678, 18.599], [0.986, 6.188, 23.806], [7.534, 0.941, 24.171], [10.018, 6.19, 22.412], [10.017, 2.69, 22.414], [7.35, 2.742, 20.054], [2.281, 4.439, 24.182], [0.986, 2.688, 23.806], [0.934, 0.872, 19.952], [2.633, 10.124, 15.158], [8.691, 1.068, 20.484], [7.533, 4.441, 24.169], [6.24, 2.688, 23.8], [0.832, 8.005, 20.001], [8.903, 4.44, 22.698], [1.873, 2.855, 20.228], [4.628, 4.38, 18.819], [7.427, 9.687, 19.986], [-0.16, 0.939, 24.226], [3.418, 6.25, 18.696], [3.331, 7.899, 20.636], [5.094, 0.938, 24.232], [3.441, 9.648, 18.857], [6.036, 4.092, 13.862], [0.986, 9.688, 23.806], [-0.161, 4.44, 24.228], [2.24, 6.192, 22.224], [8.533, 4.407, 20.606], [10.063, 4.446, 17.668], [0.791, 6.018, 18.146], [4.641, 0.955, 18.991], [10.016, 9.688, 22.415], [3.4, 0.947, 20.635], [6.217, 0.818, 20.281], [4.764, 9.689, 22.419], [6.24, 6.188, 23.799], [2.281, 0.942, 24.183], [5.093, 7.938, 24.231], [4.561, 7.967, 18.937], [8.904, 0.939, 22.698], [0.838, 4.53, 20.426], [2.238, 2.693, 22.223], [7.491, 6.193, 22.213], [7.377, 6.053, 20.083], [0.77, 8.541, 17.362], [2.281, 7.941, 24.18], [3.653, 7.938, 22.709], [8.679, 7.893, 20.426], [9.804, 7.856, 18.548], [5.093, 4.439, 24.231], [7.532, 7.94, 24.168], [8.75, 2.781, 18.399], [2.029, 9.657, 20.213], [2.336, 2.726, 16.912], [-0.161, 7.938, 24.228], [4.764, 2.689, 22.419], [3.372, 4.453, 20.532], [6.24, 9.688, 23.8], [8.904, 7.939, 22.698], [3.56, 4.321, 16.888], [7.967, 8.07, 17.282], [6.054, 4.514, 20.306], [4.765, 6.188, 22.417], [3.651, 4.438, 22.71], [2.238, 9.695, 22.224], [9.085, 9.852, 18.675], [0.879, 4.028, 16.067], [3.826, 7.608, 13.021], [6.197, 7.894, 20.094], [0.827, 2.964, 18.39], [9.907, 3.875, 13.915], [3.282, 2.685, 18.784], [6.378, 4.842, 11.948], [7.443, 6.214, 16.65], [5.992, 9.764, 18.257], [0.806, 9.74, 15.811], [2.533, 6.424, 16.396], [3.286, 5.246, 14.101], [4.361, 7.934, 16.902], [3.531, 2.101, 15.089], [6.101, 8.876, 16.352], [5.343, -0.087, 15.337], [4.234, 3.469, 13.836], [8.066, 10.393, 12.718], [9.967, 1.173, 18.609], [0.675, 0.949, 16.935], [6.479, 7.253, 15.276], [10.181, 8.397, 12.362], [9.647, 9.96, 14.804]]}, "notes_on_the_results": {"known_limit": "Where our DFT code holds a lanthanide's 4f shell in the core, it uses pslibrary's PAW files with an added f projector. That projector was set by agreement with VASP, so a repeat in VASP isn't wholly independent. "}, "run_times": ["melt and quench of 2 cells with the learned potential PET-MAD, 64 runs (167 atoms): 2,183 to 5,127 s each on 4 vCPUs (AMD EPYC, Intel Xeon).", "r²SCAN relaxation in our DFT code, 128 runs (167 atoms): 126 to 1,354 s each on 16 vCPUs (AMD EPYC, Intel Xeon).", "HSE06 single point in our DFT code, 3 runs (167 atoms): 932 to 1,155 s each on 16 vCPUs (Intel Xeon)."]}